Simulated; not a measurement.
{"formula": "AlVO4", "space_group": "P-1", "property": "shifts of the vibrations at Γ with pressure", "method": {"name": "harmonic modes at Γ, from force constants by perturbation theory in r²SCAN, in cells with 2% less and more volume, with the shape and atoms relaxed", "program": "The DFT code, with our own scripts for the modes and their slopes", "known_error": "In our tests on 14 insulators without moments, half of 62 measured slopes, all under 10 cm⁻¹ per GPa, were met within 0.4, and nine in ten within 1.1."}, "notes": ["A Grüneisen parameter is −d ln ν/d ln V, and a slope is that times the frequency over the bulk modulus, both at zero pressure and 0 K.", "In our tests, two codes' Grüneisen parameters differed by up to 0.15 for lines above 170 cm⁻¹, and mostly by up to 0.4 for those from 90 to 150, and none under 90 was compared. For a line near 90 cm⁻¹ that pressure softens fast, they were −5.9 and −4.4.", "Polar modes are taken at their transverse frequencies.", "The cell's angles change too, so the axes' changes needn't add up to the volume's.", "The remaining notes are on the crystal's structure and ground state.", "In our tests on thirteen oxides of pentavalent V, the gap in r²SCAN was from 13% narrower than the measured one to 30% wider, and more often wider."], "structure": {"cell": {"a": 6.523, "b": 7.744, "c": 9.12, "alpha": 96.21, "beta": 107.21, "gamma": 101.43}, "sites": [["Al", "2i", 0.0372, 0.1926, 0.4924], ["Al", "2i", 0.2509, 0.8003, 0.0918], ["Al", "2i", 0.4609, 0.383, 0.7101], ["V", "2i", 0.0029, 0.4963, 0.7552], ["V", "2i", 0.196, 0.1002, 0.8438], ["V", "2i", 0.4831, 0.1997, 0.3751], ["O", "2i", 0.0426, 0.2007, 0.9255], ["O", "2i", 0.0492, 0.0233, 0.6427], ["O", "2i", 0.0492, 0.349, 0.3522], ["O", "2i", 0.1553, 0.3684, 0.6741], ["O", "2i", 0.1594, 0.5976, 0.9319], ["O", "2i", 0.2486, 0.6353, 0.2365], ["O", "2i", 0.2529, 0.7972, 0.5326], ["O", "2i", 0.2577, 0.935, 0.9342], ["O", "2i", 0.3546, 0.2267, 0.5239], ["O", "2i", 0.3582, 0.0093, 0.246], ["O", "2i", 0.4562, 0.2427, 0.8612], ["O", "2i", 0.4778, 0.3818, 0.2852]], "relaxed_in": "r²SCAN", "starting_structure": "a calculated one from the Materials Project"}, "values": {"highest_mode_slope_cm-1_per_GPa": 5.1, "highest_mode_gruneisen_parameter": 0.58, "least_gruneisen_parameter_of_modes_from_50_cm-1": -1.6, "modes": [{"frequency_cm-1": 100, "symmetry": "Ag", "allowed_in": "Raman", "gruneisen_parameter": -1.1, "slope_cm-1_per_GPa": -0.9, "kinetic_energy_and_motion": "O 60%, V 26%"}, {"frequency_cm-1": 117, "symmetry": "Ag", "allowed_in": "Raman", "gruneisen_parameter": -1.6, "slope_cm-1_per_GPa": -1.6, "kinetic_energy_and_motion": "O 76%, V 16%"}, {"frequency_cm-1": 127, "symmetry": "Ag", "allowed_in": "Raman", "gruneisen_parameter": -1.2, "slope_cm-1_per_GPa": -1.3, "kinetic_energy_and_motion": "O 77%"}, {"frequency_cm-1": 138, "symmetry": "Au", "allowed_in": "infrared", "gruneisen_parameter": -1.4, "slope_cm-1_per_GPa": -1.6, "kinetic_energy_and_motion": "O 82%"}, {"frequency_cm-1": 140, "symmetry": "Ag", "allowed_in": "Raman", "gruneisen_parameter": 0.2, "slope_cm-1_per_GPa": 0.3, "kinetic_energy_and_motion": "O 62%, V 33%"}, {"frequency_cm-1": 143, "symmetry": "Au", "allowed_in": "infrared", "gruneisen_parameter": -0.2, "slope_cm-1_per_GPa": -0.2, "kinetic_energy_and_motion": "O 67%, V 26%"}, {"frequency_cm-1": 152, "symmetry": "Au", "allowed_in": "infrared", "gruneisen_parameter": 0.0, "slope_cm-1_per_GPa": -0.1, "kinetic_energy_and_motion": "O 61%, V 32%"}, {"frequency_cm-1": 152, "symmetry": "Ag", "allowed_in": "Raman", "gruneisen_parameter": -0.5, "slope_cm-1_per_GPa": -0.7, "kinetic_energy_and_motion": "O 56%, V 23%, Al 21%"}, {"frequency_cm-1": 153, "symmetry": "Ag", "allowed_in": "Raman", "gruneisen_parameter": -0.6, "slope_cm-1_per_GPa": -0.8, "kinetic_energy_and_motion": "O 59%, V 26%, Al 16%"}, {"frequency_cm-1": 168, "symmetry": "Au", "allowed_in": "infrared", "gruneisen_parameter": -0.1, "slope_cm-1_per_GPa": -0.1, "kinetic_energy_and_motion": "O 67%, V 28%"}, {"frequency_cm-1": 171, "symmetry": "Au", "allowed_in": "infrared", "gruneisen_parameter": -0.17, "slope_cm-1_per_GPa": -0.2, "kinetic_energy_and_motion": "O 54%, V 25%, Al 21%"}, {"frequency_cm-1": 173, "symmetry": "Ag", "allowed_in": "Raman", "gruneisen_parameter": 0.68, "slope_cm-1_per_GPa": 1.0, "kinetic_energy_and_motion": "O 54%, V 38%"}, {"frequency_cm-1": 176, "symmetry": "Ag", "allowed_in": "Raman", "gruneisen_parameter": 0.15, "slope_cm-1_per_GPa": 0.2, "kinetic_energy_and_motion": "O 66%, V 28%"}, {"frequency_cm-1": 186, "symmetry": "Au", "allowed_in": "infrared", "gruneisen_parameter": 0.55, "slope_cm-1_per_GPa": 0.9, "kinetic_energy_and_motion": "O 65%, V 26%"}, {"frequency_cm-1": 188, "symmetry": "Ag", "allowed_in": "Raman", "gruneisen_parameter": 0.07, "slope_cm-1_per_GPa": 0.1, "kinetic_energy_and_motion": "O 67%, V 20%"}, {"frequency_cm-1": 197, "symmetry": "Ag", "allowed_in": "Raman", "gruneisen_parameter": -0.07, "slope_cm-1_per_GPa": -0.1, "kinetic_energy_and_motion": "O 61%, V 20%, Al 19%"}, {"frequency_cm-1": 203, "symmetry": "Au", "allowed_in": "infrared", "gruneisen_parameter": 0.77, "slope_cm-1_per_GPa": 1.3, "kinetic_energy_and_motion": "O 58%, V 28%"}, {"frequency_cm-1": 215, "symmetry": "Ag", "allowed_in": "Raman", "gruneisen_parameter": 1.04, "slope_cm-1_per_GPa": 1.9, "kinetic_energy_and_motion": "O 55%, V 37%"}, {"frequency_cm-1": 219, "symmetry": "Au", "allowed_in": "infrared", "gruneisen_parameter": -0.36, "slope_cm-1_per_GPa": -0.7, "kinetic_energy_and_motion": "O 70%, V 18%"}, {"frequency_cm-1": 220, "symmetry": "Ag", "allowed_in": "Raman", "gruneisen_parameter": 0.76, "slope_cm-1_per_GPa": 1.4, "kinetic_energy_and_motion": "O 56%, V 35%"}, {"frequency_cm-1": 225, "symmetry": "Ag", "allowed_in": "Raman", "gruneisen_parameter": 0.28, "slope_cm-1_per_GPa": 0.5, "kinetic_energy_and_motion": "O 44%, V 38%, Al 17%"}, {"frequency_cm-1": 228, "symmetry": "Au", "allowed_in": "infrared", "gruneisen_parameter": 0.42, "slope_cm-1_per_GPa": 0.8, "kinetic_energy_and_motion": "O 75%, V 19%"}, {"frequency_cm-1": 244, "symmetry": "Ag", "allowed_in": "Raman", "gruneisen_parameter": 0.44, "slope_cm-1_per_GPa": 0.9, "kinetic_energy_and_motion": "O 71%, Al 25%"}, {"frequency_cm-1": 249, "symmetry": "Au", "allowed_in": "infrared", "gruneisen_parameter": 0.02, "slope_cm-1_per_GPa": 0.0, "kinetic_energy_and_motion": "O 74%, Al 15%"}, {"frequency_cm-1": 253, "symmetry": "Ag", "allowed_in": "Raman", "gruneisen_parameter": 0.41, "slope_cm-1_per_GPa": 0.9, "kinetic_energy_and_motion": "O 69%, V 18%"}, {"frequency_cm-1": 258, "symmetry": "Au", "allowed_in": "infrared", "gruneisen_parameter": 0.27, "slope_cm-1_per_GPa": 0.6, "kinetic_energy_and_motion": "O 76%, V 15%"}, {"frequency_cm-1": 266, "symmetry": "Au", "allowed_in": "infrared", "gruneisen_parameter": 0.53, "slope_cm-1_per_GPa": 1.2, "kinetic_energy_and_motion": "O 66%, V 18%, Al 16%"}, {"frequency_cm-1": 280, "symmetry": "Au", "allowed_in": "infrared", "gruneisen_parameter": 0.09, "slope_cm-1_per_GPa": 0.2, "kinetic_energy_and_motion": "O 75%"}, {"frequency_cm-1": 288, "symmetry": "Ag", "allowed_in": "Raman", "gruneisen_parameter": 0.2, "slope_cm-1_per_GPa": 0.5, "kinetic_energy_and_motion": "O 72%, Al 20%"}, {"frequency_cm-1": 292, "symmetry": "Au", "allowed_in": "infrared", "gruneisen_parameter": -0.25, "slope_cm-1_per_GPa": -0.6, "kinetic_energy_and_motion": "O 77%, Al 17%"}, {"frequency_cm-1": 293, "symmetry": "Ag", "allowed_in": "Raman", "gruneisen_parameter": 0.33, "slope_cm-1_per_GPa": 0.8, "kinetic_energy_and_motion": "O 56%, V 35%"}, {"frequency_cm-1": 303, "symmetry": "Ag", "allowed_in": "Raman", "gruneisen_parameter": -0.12, "slope_cm-1_per_GPa": -0.3, "kinetic_energy_and_motion": "O 78%"}, {"frequency_cm-1": 306, "symmetry": "Au", "allowed_in": "infrared", "gruneisen_parameter": 0.34, "slope_cm-1_per_GPa": 0.9, "kinetic_energy_and_motion": "O 67%, Al 21%"}, {"frequency_cm-1": 314, "symmetry": "Ag", "allowed_in": "Raman", "gruneisen_parameter": -0.09, "slope_cm-1_per_GPa": -0.2, "kinetic_energy_and_motion": "O 73%"}, {"frequency_cm-1": 315, "symmetry": "Au", "allowed_in": "infrared", "gruneisen_parameter": 0.4, "slope_cm-1_per_GPa": 1.1, "kinetic_energy_and_motion": "O 78%, Al 20%"}, {"frequency_cm-1": 318, "symmetry": "Au", "allowed_in": "infrared", "gruneisen_parameter": -0.19, "slope_cm-1_per_GPa": -0.5, "kinetic_energy_and_motion": "O 79%"}, {"frequency_cm-1": 323, "symmetry": "Au", "allowed_in": "infrared", "gruneisen_parameter": 0.06, "slope_cm-1_per_GPa": 0.2, "kinetic_energy_and_motion": "O 79%"}, {"frequency_cm-1": 323, "symmetry": "Ag", "allowed_in": "Raman", "gruneisen_parameter": -0.08, "slope_cm-1_per_GPa": -0.2, "kinetic_energy_and_motion": "O 75%"}, {"frequency_cm-1": 332, "symmetry": "Ag", "allowed_in": "Raman", "gruneisen_parameter": 0.29, "slope_cm-1_per_GPa": 0.8, "kinetic_energy_and_motion": "O 76%, Al 16%"}, {"frequency_cm-1": 338, "symmetry": "Ag", "allowed_in": "Raman", "gruneisen_parameter": 0.85, "slope_cm-1_per_GPa": 2.4, "kinetic_energy_and_motion": "O 60%, Al 28%"}, {"frequency_cm-1": 339, "symmetry": "Au", "allowed_in": "infrared", "gruneisen_parameter": 0.26, "slope_cm-1_per_GPa": 0.8, "kinetic_energy_and_motion": "O 70%, Al 18%"}, {"frequency_cm-1": 343, "symmetry": "Au", "allowed_in": "infrared", "gruneisen_parameter": -0.11, "slope_cm-1_per_GPa": -0.3, "kinetic_energy_and_motion": "O 62%, V 28%"}, {"frequency_cm-1": 347, "symmetry": "Ag", "allowed_in": "Raman", "gruneisen_parameter": 0.35, "slope_cm-1_per_GPa": 1.0, "kinetic_energy_and_motion": "O 78%"}, {"frequency_cm-1": 348, "symmetry": "Au", "allowed_in": "infrared", "gruneisen_parameter": -0.09, "slope_cm-1_per_GPa": -0.2, "kinetic_energy_and_motion": "O 67%, Al 22%"}, {"frequency_cm-1": 361, "symmetry": "Au", "allowed_in": "infrared", "gruneisen_parameter": 0.65, "slope_cm-1_per_GPa": 2.0, "kinetic_energy_and_motion": "O 66%, Al 19%"}, {"frequency_cm-1": 367, "symmetry": "Ag", "allowed_in": "Raman", "gruneisen_parameter": 0.45, "slope_cm-1_per_GPa": 1.4, "kinetic_energy_and_motion": "O 72%, Al 18%"}, {"frequency_cm-1": 374, "symmetry": "Ag", "allowed_in": "Raman", "gruneisen_parameter": 0.68, "slope_cm-1_per_GPa": 2.1, "kinetic_energy_and_motion": "O 81%"}, {"frequency_cm-1": 376, "symmetry": "Au", "allowed_in": "infrared", "gruneisen_parameter": 0.49, "slope_cm-1_per_GPa": 1.6, "kinetic_energy_and_motion": "O 78%"}, {"frequency_cm-1": 381, "symmetry": "Au", "allowed_in": "infrared", "gruneisen_parameter": 0.32, "slope_cm-1_per_GPa": 1.0, "kinetic_energy_and_motion": "O 67%, Al 19%"}, {"frequency_cm-1": 386, "symmetry": "Au", "allowed_in": "infrared", "gruneisen_parameter": 0.55, "slope_cm-1_per_GPa": 1.8, "kinetic_energy_and_motion": "O 68%, V 18%"}, {"frequency_cm-1": 386, "symmetry": "Ag", "allowed_in": "Raman", "gruneisen_parameter": 0.57, "slope_cm-1_per_GPa": 1.8, "kinetic_energy_and_motion": "O 80%"}, {"frequency_cm-1": 394, "symmetry": "Ag", "allowed_in": "Raman", "gruneisen_parameter": 0.08, "slope_cm-1_per_GPa": 0.3, "kinetic_energy_and_motion": "O 70%, V 16%"}, {"frequency_cm-1": 404, "symmetry": "Ag", "allowed_in": "Raman", "gruneisen_parameter": 0.67, "slope_cm-1_per_GPa": 2.3, "kinetic_energy_and_motion": "O 66%, Al 22%"}, {"frequency_cm-1": 409, "symmetry": "Ag", "allowed_in": "Raman", "gruneisen_parameter": 1.01, "slope_cm-1_per_GPa": 3.5, "kinetic_energy_and_motion": "O 72%, Al 20%"}, {"frequency_cm-1": 415, "symmetry": "Au", "allowed_in": "infrared", "gruneisen_parameter": 1.39, "slope_cm-1_per_GPa": 4.8, "kinetic_energy_and_motion": "O 50%, Al 40%"}, {"frequency_cm-1": 422, "symmetry": "Au", "allowed_in": "infrared", "gruneisen_parameter": 0.98, "slope_cm-1_per_GPa": 3.5, "kinetic_energy_and_motion": "O 70%, Al 27%"}, {"frequency_cm-1": 427, "symmetry": "Au", "allowed_in": "infrared", "gruneisen_parameter": 1.0, "slope_cm-1_per_GPa": 3.6, "kinetic_energy_and_motion": "O 54%, Al 28%, V 18%"}, {"frequency_cm-1": 430, "symmetry": "Ag", "allowed_in": "Raman", "gruneisen_parameter": 1.52, "slope_cm-1_per_GPa": 5.5, "kinetic_energy_and_motion": "O 54%, Al 39%"}, {"frequency_cm-1": 434, "symmetry": "Ag", "allowed_in": "Raman", "gruneisen_parameter": 1.89, "slope_cm-1_per_GPa": 6.9, "kinetic_energy_and_motion": "O 67%, Al 27%"}, {"frequency_cm-1": 436, "symmetry": "Ag", "allowed_in": "Raman", "gruneisen_parameter": 1.13, "slope_cm-1_per_GPa": 4.1, "kinetic_energy_and_motion": "Al 44%, O 40%, V 16%"}, {"frequency_cm-1": 442, "symmetry": "Au", "allowed_in": "infrared", "gruneisen_parameter": 1.76, "slope_cm-1_per_GPa": 6.5, "kinetic_energy_and_motion": "Al 49%, O 41%"}, {"frequency_cm-1": 445, "symmetry": "Ag", "allowed_in": "Raman", "gruneisen_parameter": 1.59, "slope_cm-1_per_GPa": 5.9, "kinetic_energy_and_motion": "O 48%, Al 36%, V 16%"}, {"frequency_cm-1": 449, "symmetry": "Au", "allowed_in": "infrared", "gruneisen_parameter": 1.57, "slope_cm-1_per_GPa": 5.9, "kinetic_energy_and_motion": "Al 49%, O 37%"}, {"frequency_cm-1": 451, "symmetry": "Au", "allowed_in": "infrared", "gruneisen_parameter": 1.53, "slope_cm-1_per_GPa": 5.8, "kinetic_energy_and_motion": "O 60%, Al 32%"}, {"frequency_cm-1": 457, "symmetry": "Ag", "allowed_in": "Raman", "gruneisen_parameter": 1.04, "slope_cm-1_per_GPa": 4.0, "kinetic_energy_and_motion": "O 59%, Al 32%"}, {"frequency_cm-1": 465, "symmetry": "Ag", "allowed_in": "Raman", "gruneisen_parameter": 1.03, "slope_cm-1_per_GPa": 4.0, "kinetic_energy_and_motion": "Al 49%, O 43%"}, {"frequency_cm-1": 467, "symmetry": "Au", "allowed_in": "infrared", "gruneisen_parameter": 1.31, "slope_cm-1_per_GPa": 5.1, "kinetic_energy_and_motion": "O 55%, Al 35%"}, {"frequency_cm-1": 473, "symmetry": "Au", "allowed_in": "infrared", "gruneisen_parameter": 1.4, "slope_cm-1_per_GPa": 5.6, "kinetic_energy_and_motion": "O 53%, Al 34%"}, {"frequency_cm-1": 475, "symmetry": "Ag", "allowed_in": "Raman", "gruneisen_parameter": 1.41, "slope_cm-1_per_GPa": 5.6, "kinetic_energy_and_motion": "O 47%, Al 43%"}, {"frequency_cm-1": 483, "symmetry": "Ag", "allowed_in": "Raman", "gruneisen_parameter": 0.91, "slope_cm-1_per_GPa": 3.7, "kinetic_energy_and_motion": "O 63%, Al 31%"}, {"frequency_cm-1": 505, "symmetry": "Au", "allowed_in": "infrared", "gruneisen_parameter": 0.94, "slope_cm-1_per_GPa": 4.0, "kinetic_energy_and_motion": "O 54%, Al 36%"}, {"frequency_cm-1": 522, "symmetry": "Ag", "allowed_in": "Raman", "gruneisen_parameter": 1.08, "slope_cm-1_per_GPa": 4.7, "kinetic_energy_and_motion": "O 63%, Al 26%"}, {"frequency_cm-1": 527, "symmetry": "Au", "allowed_in": "infrared", "gruneisen_parameter": 1.16, "slope_cm-1_per_GPa": 5.1, "kinetic_energy_and_motion": "O 66%, Al 21%"}, {"frequency_cm-1": 537, "symmetry": "Au", "allowed_in": "infrared", "gruneisen_parameter": 1.09, "slope_cm-1_per_GPa": 4.9, "kinetic_energy_and_motion": "O 74%, Al 20%"}, {"frequency_cm-1": 541, "symmetry": "Ag", "allowed_in": "Raman", "gruneisen_parameter": 1.2, "slope_cm-1_per_GPa": 5.4, "kinetic_energy_and_motion": "O 64%, Al 30%"}, {"frequency_cm-1": 560, "symmetry": "Au", "allowed_in": "infrared", "gruneisen_parameter": 1.1, "slope_cm-1_per_GPa": 5.2, "kinetic_energy_and_motion": "Al 56%, O 32%"}, {"frequency_cm-1": 567, "symmetry": "Ag", "allowed_in": "Raman", "gruneisen_parameter": 0.79, "slope_cm-1_per_GPa": 3.8, "kinetic_energy_and_motion": "O 49%, Al 41%"}, {"frequency_cm-1": 577, "symmetry": "Au", "allowed_in": "infrared", "gruneisen_parameter": 0.93, "slope_cm-1_per_GPa": 4.5, "kinetic_energy_and_motion": "O 60%, Al 30%"}, {"frequency_cm-1": 580, "symmetry": "Ag", "allowed_in": "Raman", "gruneisen_parameter": 1.27, "slope_cm-1_per_GPa": 6.2, "kinetic_energy_and_motion": "O 57%, Al 35%"}, {"frequency_cm-1": 610, "symmetry": "Au", "allowed_in": "infrared", "gruneisen_parameter": 1.05, "slope_cm-1_per_GPa": 5.4, "kinetic_energy_and_motion": "O 66%, Al 30%"}, {"frequency_cm-1": 615, "symmetry": "Ag", "allowed_in": "Raman", "gruneisen_parameter": 1.03, "slope_cm-1_per_GPa": 5.3, "kinetic_energy_and_motion": "O 54%, Al 41%"}, {"frequency_cm-1": 692, "symmetry": "Ag", "allowed_in": "Raman", "gruneisen_parameter": 1.19, "slope_cm-1_per_GPa": 6.9, "kinetic_energy_and_motion": "O 69%, V 29%; stretches V–O"}, {"frequency_cm-1": 703, "symmetry": "Au", "allowed_in": "infrared", "gruneisen_parameter": 1.15, "slope_cm-1_per_GPa": 6.8, "kinetic_energy_and_motion": "O 70%, V 29%; stretches V–O"}, {"frequency_cm-1": 731, "symmetry": "Ag", "allowed_in": "Raman", "gruneisen_parameter": 1.1, "slope_cm-1_per_GPa": 6.8, "kinetic_energy_and_motion": "O 71%, V 24%; stretches V–O"}, {"frequency_cm-1": 731, "symmetry": "Au", "allowed_in": "infrared", "gruneisen_parameter": 1.04, "slope_cm-1_per_GPa": 6.4, "kinetic_energy_and_motion": "O 69%, V 23%; stretches V–O"}, {"frequency_cm-1": 760, "symmetry": "Au", "allowed_in": "infrared", "gruneisen_parameter": 0.7, "slope_cm-1_per_GPa": 4.5, "kinetic_energy_and_motion": "O 75%, V 20%; stretches V–O"}, {"frequency_cm-1": 821, "symmetry": "Ag", "allowed_in": "Raman", "gruneisen_parameter": 1.11, "slope_cm-1_per_GPa": 7.7, "kinetic_energy_and_motion": "O 83%, V 16%; stretches V–O"}, {"frequency_cm-1": 823, "symmetry": "Au", "allowed_in": "infrared", "gruneisen_parameter": 1.0, "slope_cm-1_per_GPa": 6.9, "kinetic_energy_and_motion": "O 80%, V 19%; stretches V–O"}, {"frequency_cm-1": 831, "symmetry": "Ag", "allowed_in": "Raman", "gruneisen_parameter": 0.79, "slope_cm-1_per_GPa": 5.5, "kinetic_energy_and_motion": "O 79%, V 20%; stretches V–O"}, {"frequency_cm-1": 864, "symmetry": "Au", "allowed_in": "infrared", "gruneisen_parameter": 0.88, "slope_cm-1_per_GPa": 6.3, "kinetic_energy_and_motion": "O 85%; stretches V–O"}, {"frequency_cm-1": 865, "symmetry": "Ag", "allowed_in": "Raman", "gruneisen_parameter": 0.79, "slope_cm-1_per_GPa": 5.7, "kinetic_energy_and_motion": "O 84%; stretches V–O"}, {"frequency_cm-1": 900, "symmetry": "Au", "allowed_in": "infrared", "gruneisen_parameter": 0.74, "slope_cm-1_per_GPa": 5.6, "kinetic_energy_and_motion": "O 76%, V 24%; stretches V–O"}, {"frequency_cm-1": 911, "symmetry": "Ag", "allowed_in": "Raman", "gruneisen_parameter": 0.64, "slope_cm-1_per_GPa": 4.9, "kinetic_energy_and_motion": "O 72%, V 28%; stretches V–O"}, {"frequency_cm-1": 921, "symmetry": "Ag", "allowed_in": "Raman", "gruneisen_parameter": 0.59, "slope_cm-1_per_GPa": 4.6, "kinetic_energy_and_motion": "O 77%, V 22%; stretches V–O"}, {"frequency_cm-1": 921, "symmetry": "Au", "allowed_in": "infrared", "gruneisen_parameter": 0.73, "slope_cm-1_per_GPa": 5.7, "kinetic_energy_and_motion": "O 76%, V 23%; stretches V–O"}, {"frequency_cm-1": 932, "symmetry": "Ag", "allowed_in": "Raman", "gruneisen_parameter": 0.72, "slope_cm-1_per_GPa": 5.7, "kinetic_energy_and_motion": "O 76%, V 23%; stretches V–O"}, {"frequency_cm-1": 948, "symmetry": "Au", "allowed_in": "infrared", "gruneisen_parameter": 0.61, "slope_cm-1_per_GPa": 4.8, "kinetic_energy_and_motion": "O 77%, V 22%; stretches V–O"}, {"frequency_cm-1": 966, "symmetry": "Au", "allowed_in": "infrared", "gruneisen_parameter": 0.65, "slope_cm-1_per_GPa": 5.3, "kinetic_energy_and_motion": "O 84%; stretches V–O"}, {"frequency_cm-1": 969, "symmetry": "Ag", "allowed_in": "Raman", "gruneisen_parameter": 0.65, "slope_cm-1_per_GPa": 5.3, "kinetic_energy_and_motion": "O 82%, V 17%; stretches V–O"}, {"frequency_cm-1": 973, "symmetry": "Ag", "allowed_in": "Raman", "gruneisen_parameter": 0.7, "slope_cm-1_per_GPa": 5.7, "kinetic_energy_and_motion": "O 93%; stretches V–O"}, {"frequency_cm-1": 979, "symmetry": "Au", "allowed_in": "infrared", "gruneisen_parameter": 0.68, "slope_cm-1_per_GPa": 5.6, "kinetic_energy_and_motion": "O 89%; stretches V–O"}, {"frequency_cm-1": 995, "symmetry": "Au", "allowed_in": "infrared", "gruneisen_parameter": 0.63, "slope_cm-1_per_GPa": 5.3, "kinetic_energy_and_motion": "O 83%, V 17%; stretches V–O"}, {"frequency_cm-1": 1003, "symmetry": "Ag", "allowed_in": "Raman", "gruneisen_parameter": 0.66, "slope_cm-1_per_GPa": 5.6, "kinetic_energy_and_motion": "O 87%; stretches V–O"}, {"frequency_cm-1": 1035, "symmetry": "Ag", "allowed_in": "Raman", "gruneisen_parameter": 0.56, "slope_cm-1_per_GPa": 4.8, "kinetic_energy_and_motion": "O 78%, V 22%; stretches V–O"}, {"frequency_cm-1": 1057, "symmetry": "Au", "allowed_in": "infrared", "gruneisen_parameter": 0.58, "slope_cm-1_per_GPa": 5.1, "kinetic_energy_and_motion": "O 80%, V 18%; stretches V–O"}], "bulk_modulus_GPa": 119, "percent_change_of_axes_for_1_percent_of_volume": {"a": 0.31, "b": 0.29, "c": 0.45}}, "ground_state": {"method": "r²SCAN", "program": "dft", "energy_above_hull_meV_per_atom": 0, "magnetic_order": "none"}, "notes_on_the_results": {"notes": ["A separate calculation of its harmonic spectrum, by frozen waves, found no imaginary mode at its own wavevectors."]}, "run_times": {"this_property": ["r²SCAN relaxation in a fixed cell, 9 runs (36 atoms, 96 k-points): from 27 s (2 steps) to 80 s (5 steps) on 16 vCPUs (AMD EPYC), summing to 8.2 min.", "r²SCAN DFPT Γ-point phonons with their ground state, 3 runs (36 atoms, 24 k-points): 94 s to 1.8 min each on 16 vCPUs (AMD EPYC), summing to 5.2 min.", "Together these used 3.6 vCPU-hours."]}}